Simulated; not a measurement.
{"formula": "Co9Si4B2", "space_group": "I-42m", "property": "surface energy and work function", "of": {"face": "(0 0 1)", "terminations": ["2 Si, with 8 Co at 0.18 Å beneath it as cut", "CoB2, with 2 Si at 0.86 Å beneath it as cut"]}, "method": {"name": "r²SCAN on a slab", "program": "dft", "known_error": "In our r²SCAN tests on four faces of Fe and Ni, work functions were 0.25 to 1.0 eV too low, and Fe's mean surface energy matched measurement; other magnets' are untested."}, "notes": ["The slab was started in the crystal's magnetic order, and no other was tried at the face.", "The surface stress is rough: in our test on one face of a metal, it went from 0.8 to 1.9 N/m with the mesh and the thickness.", "The moments are sizes, for each element's outermost atoms, however deep those lie. Each is within a sphere whose radius is about 0.4 of its atom's shortest bond, so a change in that bond at the face changes the value by that alone.", "The cut breaks 27.8 Co–Co (2.41 to 2.77 Å), 25.0 Co–Si (2.22 to 2.61 Å), 11.1 Co–B (2.12 to 2.14 Å) and 2.8 B–B (2.08 Å) bonds per nm², for the two new faces together.", "The slab's two sides differ, so its energy and stress are their means, and any pair of numbers is in the order of the terminations.", "The slab is bare and stoichiometric. A learned potential (PET-OMat) chose its cut and starting positions, from which r²SCAN relaxed it, with its middle held. A reconstruction may have been missed, and no other thickness was tried.", "The remaining notes are on the crystal's structure and ground state.", "r²SCAN can give a metal moments that are too large, or that the real one lacks, and can choose the wrong order."], "caution": "Some of these results are doubtful; see the notes after them.", "structure": {"cell": {"a": 8.479, "c": 4.151}, "sites": [["Co", "2a", 0, 0, 0], ["Co", "16j", 0.0774, 0.2947, 0.2437], ["Si", "8i", 0.1553, 0.1553, 0.7068], ["B", "4c", 0, 0.5, 0]], "relaxed_in": "r²SCAN", "starting_structure": "a calculated one, made by putting other elements into a structure from the Materials Project or the Crystallography Open Database and relaxing it with the learned potential PET-OMat", "slab": {"atoms": 75, "thickness_A": 10.4, "surface_cell": {"a": 8.48, "b": 8.48, "gamma": 90.0}}}, "values": {"mean_surface_energy_J_per_m2": 2.16, "work_function_eV": [4.74, 4.92], "mean_tensile_surface_stress_averaged_over_directions_N_per_m": 1.0, "outer_atoms_move_out_from_slab_middle_A": [{"Si": -0.12}, {"Co": -1.61, "B": -0.32}], "moment_within_spheres_of_topmost_atoms_μB": [{"Co": {"least": 1.11, "greatest": 1.54}}, {"Co": 0.95}], "their_moment_within_spheres_in_the_crystal_μB": [{"Co": 0.85}, {"Co": 0.39}]}, "ground_state": {"method": "r²SCAN", "program": "dft", "energy_above_hull_meV_per_atom": 0, "magnetic_order": "ferromagnetic"}, "notes_on_the_results": {"notes": ["Relaxing forms new Co–Si bonds of 2.28 Å in place of severed ones.", "It moves Co atoms by up to 1.6 Å, so the values are of a face that has rearranged, and may no longer end as it was cut.", "Another cut of this face gives 2.14 J/m², as the mean of its two sides."]}, "run_times": {"this_property": ["The learned potential PET-OMat, first guess at the structure, which DFT may not use (15 atoms): 11 s on 4 vCPUs (Intel Xeon).", "The learned potential PET-OMat, screening and relaxations of candidate slabs, 3 runs (at most 96 atoms): from 1.8 min (1 face) to 3.8 min (12 faces) on 16 vCPUs (AMD EPYC), summing to 7.3 min.", "r²SCAN relaxation in a fixed cell, 2 runs (spin-polarised, cell with vacuum): 2.0 min (45 atoms, 45 k-points, 5 steps) and 4.8 min (75 atoms, 25 k-points, 9 steps) on 16 vCPUs (AMD EPYC).", "r²SCAN single point, 2 runs (spin-polarised, cell with vacuum): 3.7 min (45 atoms, 98 k-points) and 4.9 min (75 atoms, 49 k-points) on 16 vCPUs (AMD EPYC).", "r²SCAN single point, 5 runs (spin-polarised): from 2.0 min (15 atoms, 1,568 k-points) to 6.6 min (75 atoms, 49 k-points, cell with vacuum) on 16 vCPUs, summing to 20 min.", "r²SCAN single point, 2 runs (spin-polarised): 10 s (15 atoms, 2,156 k-points) and 11 s (60 atoms, 70 k-points, cell with vacuum) on one H100 GPU.", "r²SCAN relaxation in a fixed cell, 2 runs (spin-polarised, cell with vacuum): 2.3 min (30 atoms, 81 k-points, 5 steps) and 5.0 min (75 atoms, 25 k-points, 6 steps) on 16 vCPUs.", "r²SCAN relaxation in a fixed cell (60 atoms, 36 k-points, spin-polarised, cell with vacuum, 5 steps): 14 s on one H100 GPU.", "Together these used 13 vCPU-hours and 34 s of an H100.", "These runs were for 5 cuts of its faces together."]}}